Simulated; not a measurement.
{"formula": "AgC6F5", "space_group": "Cmcm", "property": "band gap under pressure", "method": {"name": "r²SCAN+rVV10, from cells of slightly less and more volume with the shape and atoms relaxed, at 0 K", "program": "dft", "known_error": "In our tests of r²SCAN on nine mostly stiff crystals without moments, the gap's dE/d ln V was on average 1.0 eV from the measured one and its dE/dP 7 meV per GPa, though a soft crystal's error per GPa can be many times that."}, "notes": ["Its molecules, chains or layers are only weakly bound to one another, so the modulus, and any slope per GPa, is rough.", "The remaining notes are on the crystal's structure and ground state.", "r²SCAN+rVV10 puts Cu's and Ag's filled d levels too high, so such a compound's gap is typically 1 to 2 eV too narrow, and can close."], "caution": "Some of these results are doubtful; see the notes after them.", "structure": {"cell": {"a": 9.677, "b": 11.279, "c": 5.517}, "sites": [["Ag", "4a", 0, 0, 0], ["C", "4c", 0, 0.1503, 0.25], ["C", "4c", 0, 0.4008, 0.25], ["C", "8g", 0.1216, 0.2168, 0.25], ["C", "8g", 0.1239, 0.3393, 0.25], ["F", "4c", 0, 0.5186, 0.25], ["F", "8g", 0.2429, 0.3996, 0.25], ["F", "8g", 0.245, 0.1619, 0.25]], "relaxed_in": "r²SCAN+rVV10", "starting_structure": "a measured one from the Crystallography Open Database"}, "values": {"gap_slope_with_pressure_meV_per_GPa": -48.3, "gap_slope_with_log_volume_eV": 0.98, "least_direct_gap_slope_with_log_volume_eV": 0.15, "hydrostatic_bulk_modulus_GPa": 20.3}, "ground_state": {"method": "r²SCAN+rVV10", "program": "dft", "energy_above_hull_meV_per_atom": 391, "band_gap_eV": 3.15, "magnetic_order": "none"}, "notes_on_the_results": {"notes": ["With 2% less and more volume (steps of 0.02 in ln V), and the shape and atoms relaxed, the pressure changes by +0.44 and −0.37 GPa, which is a bulk modulus of 20.3 GPa. Each 1% of volume changes a by 0.42%, b by 0.27% and c by 0.30%.", "The r²SCAN+rVV10 gap changes by −19 meV when squeezed and by +20 meV when stretched, so dE/d ln V is 0.98 eV and dE/dP is −48.3 meV per GPa.", "The least direct gap changes by −3 meV when squeezed and by +3 meV when stretched, so its dE/d ln V is 0.15 eV and its dE/dP is −7.3 meV per GPa.", "A slope of under 1 eV in the volume is within the method's error, so even its sign is unsure."]}, "run_times": {"this_property": ["r²SCAN+rVV10 relaxation in a fixed cell, 6 runs (24 atoms, 128 k-points): from 11 s (1 step) to 24 s (6 steps) on 16 vCPUs (AMD EPYC), summing to 96 s.", "r²SCAN+rVV10 single point with band energies, 3 runs (24 atoms, 32 k-points): from 6 s (bands at 22 k-points) to 8 s (bands at 43 k-points) on 16 vCPUs (AMD EPYC), summing to 21 s.", "Together these used 31 vCPU-minutes."]}}